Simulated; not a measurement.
{"formula": "RbTi2Br9", "space_group": "P2/c", "property": "point defect", "of": {"defect": "Ga on Ti's site"}, "method": {"name": "r²SCAN+rVV10 supercell at one k-point, searched from several starting structures in PBEsol, corrected for its size, and set against HSE06's band edges", "program": "VASP 6.6.1, with our DFT code for the band edges and the permittivity, and pydefect 0.10.1 for the correction", "known_error": "Twenty-four acceptors' levels were 0.26 eV from measured ones on average, and mostly too deep; formation energies were 0.5 eV off for Schottky and Frenkel pairs, nearly all in halides, and a like calculation of neutral oxygen vacancies was 0.8 eV off."}, "notes": ["Charges from +1 to −1 were calculated, in a supercell of 48 atoms whose images lie 11.6 Å apart. There, at one mean-value k-point, away from Γ, VASP relaxed ten defect structures with PBEsol, and then, with r²SCAN+rVV10, the best at each charge that the defect held. A relaxation stops, often at its first step in the second functional, once it is predicted to gain under 4 meV more in the first or 8 meV in the second, and that gain is counted. One that runs out of steps may have up to 50 meV left. The size correction (after Kumagai and Oba) uses a static permittivity of 6.6 to 10.7 by axis.", "The remaining notes are on the crystal's structure and ground state.", "The gap of a halide in r²SCAN+rVV10 is typically 25 to 35% too narrow, by our tests."], "caution": "Some of these results are doubtful; see the notes after them.", "values": {"host_band_gap_eV": 2.69, "stable_charges": [0, -1], "transition_levels": [{"charges": "0/-1", "above_valence_band_eV": 0.99, "below_conduction_band_eV": 1.7}], "formation_energy_with_fermi_level_at_valence_band_top_eV": {"+1": 2.93, "0": 2.05, "-1": 3.05}, "formation_energy_with_fermi_level_in_mid_gap_eV": 1.7, "growth_for_these_energies": {"chemical_potentials_from_elements_at_0_K_eV": {"Ga": -1.09, "Ti": -2.96}, "in_equilibrium_with": ["the phases into which the crystal would decompose, in its place", "solid Rb₂TiBr₆ (structure by analogy)", "solid TiBr₄ (structure by analogy)", "solid TiBr₃ from the Materials Project", "solid RbGaBr₄ (structure by analogy)"]}, "unpaired_electrons": {"0": 1, "-1": 0}, "capture_of_a_carrier": {"charge_before": 0, "captures": "electron", "zero_phonon_line_eV": 1.7, "relaxation_energy_eV": 0.86, "mean_phonon_energy_meV": 19, "huang_rhys_factor": 45.9, "classical_barrier_to_nonradiative_capture_eV": 0.2, "emission_peak_if_radiative_eV": 0.84, "emission_width_at_300_K_eV": 0.51}}, "structure": {"cell": {"a": 9.571, "b": 6.518, "c": 12.564, "beta": 113.09}, "sites": [["Rb", "2e", 0, 0.0856, 0.25], ["Ti", "4g", 0.3233, 0.245, 0.6321], ["Br", "2f", 0.5, 0.4571, 0.25], ["Br", "4g", 0.1067, 0.3985, 0.6534], ["Br", "4g", 0.2036, 0.0782, 0.0553], ["Br", "4g", 0.2944, 0.4022, 0.4541], ["Br", "4g", 0.4112, 0.0904, 0.8443]], "relaxed_in": "r²SCAN+rVV10", "starting_structure": "a guess, made by putting other elements into another crystal's structure, and relaxing or resizing it with learned potentials"}, "ground_state": {"method": "r²SCAN+rVV10", "program": "our DFT code", "energy_above_hull_meV_per_atom": 5, "magnetic_order": "none"}, "notes_on_the_results": {"notes": ["Aligned by the mean electrostatic potential, HSE06's valence-band top lies 0.44 eV below r²SCAN+rVV10's, and its conduction-band bottom 0.43 eV above r²SCAN+rVV10's, whose gap is 1.82 eV with the supercell's settings. Unless it is said below, a deep level stays put while those edges move, so its depth changes by that edge's shift.", "At a charge of −1, it has 4 Br at 2.37 to 2.51 Å, where Ti had 6 Br at 2.38 to 2.66 Å (of which 2 Br are now 2.89 to 3.10 Å away), and lies 0.3 Å off the site. At a charge of 0, with one unpaired electron and 81% of the atoms' spin on two Br, it has 4 Br at 2.32 to 2.40 Å, where Ti had 6 Br at 2.38 to 2.66 Å (of which 2 Br are now 3.45 to 3.53 Å away), and lies 0.6 Å off the site.", "By these energies the crystal can't form from Br₂ at 1000 K and 1 bar (−1.08 eV for Br), so, of the growths that its competing phases allow, the one that needs the least of that gas is taken, whether or not it is the best. These energies put the crystal 5 meV per atom above its competing phases of other formulas, which is within the functional's error, so it is taken as level with them, which narrows the chemical potentials' range or fixes them.", "At a charge of 0 the defect can capture an electron from the conduction-band bottom, which frees 1.70 eV. The atoms then move, by 9.8 amu^½ Å in mass-weighted distance, and give 0.86 eV to phonons, so the emission peaks at 0.84 eV. Of that relaxation, 0.13 eV is the correction for the cell's size, mostly for the ions' polarisation beyond it. The motion and its forces are only those within the cell. By the forces that set off that motion, the phonons' mean energy is 19 meV, and so the Huang–Rhys factor is 46. That makes the band 0.30 eV wide at half its height in the cold, and 0.51 eV at 300 K. The two states' parabolas cross 0.20 eV up, which is the classical barrier to capture without light. Any error in HSE06's gap passes into these energies. Stiff modes rule the phonons' mean energy, so the Huang–Rhys factor is a lower bound. The electron is taken from its band's edge, though by this method it first traps itself in this crystal, by 0.24 eV, which would lower the zero-phonon line by as much. In our tests in GaN, this method's emission peaks were 0.15 to 0.9 eV too low.", "At a charge of +1, where it isn't stable, the last carriers may be the band's own, which only so small a cell holds near the defect. Only the nearest neighbours are listed, so longer bonds may be left out. HSE06 often makes so wide a gap too narrow, by a few tenths of an eV or, in the widest, by over 2 eV, so levels may lie further from one edge or both than is given, and one just inside the true gap may be missed. The edges' error also passes into the formation energies of charged states, and of those with a shallow or localised carrier."]}, "run_times": {"this_property": ["Our DFT code, r²SCAN single point (24 atoms, 12 k-points): 10 s on 4 vCPUs (Intel Xeon).", "Our DFT code, r²SCAN single point (24 atoms, 60 k-points): 14 s on 16 vCPUs (Intel Xeon).", "Our DFT code, r²SCAN single point with band energies, 4 runs (24 atoms): from 10 s (45 k-points, bands at 4 k-points) to 16 s (12 k-points, bands at 55 k-points) on 16 vCPUs, summing to 54 s.", "Our DFT code, HSE06 single point with band energies (24 atoms, 12 k-points, bands at 3 k-points): 2.4 min on 32 vCPUs (Intel Xeon).", "Our DFT code, r²SCAN DFPT Γ-point phonons, permittivity and Born charges with their ground state (24 atoms, 24 k-points, further k-points of its own for the field's response): 94 s on 16 vCPUs (AMD EPYC).", "pydefect, finite-size charge corrections, 10 runs: 2 to 3 s each on 4 vCPUs, summing to 21 s.", "Its runs, timed or not, include those on the perfect crystal, and any on an element, but not those behind its hull of competing phases."]}}